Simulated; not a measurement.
{"formula": "C12H18Br2N2O2", "space_group": "P-1", "property": "relaxed structure and formation energy", "method": {"name": "r²SCAN+rVV10", "program": "dft", "known_error": "On molecular and organic crystals with hydrogen in our tests, none with a Hubbard U, it put 14 formation energies 0.1 eV per atom below their measured enthalpies, and made volumes 5% too small, on average. Its competing phases and elements may have used any of our builds. Put on one zero, their energies agreed within 0.13 meV per atom in nine of ten, but about one magnetic run in fifty ended in another state."}, "notes": ["The hull is built from a list of measured and predicted phases of these elements, in the same method. Most of those were relaxed by a learned potential and then loosely by DFT, which in a few left the potential's cell as it was.", "The formation energy leaves out zero-point energy, which matters with so much hydrogen.", "The cohesive energy is relative to free atoms, and not to free molecules.", "An organic compound can lie far above the hull and still keep, since its bonds change only over high barriers.", "The groups are judged by their atoms' distances, and leave out bonds to metals.", "A label such as C1 counts that element's sites, in the structure's order.", "The formation energy is relative to graphite, H₂ molecules, O₂ molecules, N₂ molecules and solid Br₂.", "Our list of phases has no other structure of this formula, so none was compared."], "caution": "Some of these results are doubtful; see the notes after them.", "values": {"formation_energy_eV_per_atom": -0.259, "energy_above_hull_meV_per_atom": 173, "cohesive_energy_eV_per_atom": 4.5, "band_gap_eV": 1.94, "gap_is_direct": false, "least_direct_gap_eV": 1.96, "density_g_per_cm3": 1.74, "volume_Å3_per_atom": 10.11, "magnetic_order": "none", "covalent_groups_of_non_metals_per_formula_unit": {"C12H14N2": 1, "H2O": 2}, "dimensions_of_bonding": 0, "is_polar": false, "nearest_neighbours_Å": {"H–O": 0.97, "C–H": 1.08, "C–N": 1.34, "C–C": 1.38, "H–Br": 2.28}, "neighbours": {"C1, C3, C6 and C8": "1 H at 1.08 to 1.09 Å and 2 C at 1.38 to 1.40 Å (C–C–C 120°)", "C2 and C4": "3 C at 1.40 to 1.47 Å", "C5, C7, C9 and C10": "1 H at 1.08 to 1.09 Å, 1 N at 1.34 to 1.35 Å and 1 C at 1.38 Å (N–C–C 120 to 121°)", "C11 and C12": "3 H at 1.09 Å and 1 N at 1.46 to 1.47 Å", "H1, H2, H3, H4, H5, H6, H7, H8, H9, H10, H11, H12, H13 and H14": "1 C at 1.08 to 1.09 Å", "H15, H16 and H17": "1 O at 0.97 to 0.98 Å, facing 1 Br at 2.28 to 2.38 Å (O–H···Br 170 to 178°)", "H18": "1 O at 0.98 Å, facing 1 O at 1.82 Å (O–H···O 173°)", "O1 and O2": "2 H at 0.97 to 0.98 Å (105° apart)", "N1 and N2": "3 C at 1.34 to 1.47 Å", "Br1": "1 H at 2.28 Å", "Br2": "2 H at 2.32 and 2.38 Å (108° apart)"}, "lowest_mixture_of_other_formulas": [{"formula": "NH4Br", "space_group": "P-43m", "share_of_atoms": 0.333, "formation_energy_eV_per_atom": -0.6, "structure_is_from": "the Materials Project"}, {"formula": "C", "share_of_atoms": 0.292}, {"formula": "CH4", "space_group": "I-43m", "share_of_atoms": 0.208, "formation_energy_eV_per_atom": -0.258, "structure_is_from": "the Materials Project"}, {"formula": "H2O", "space_group": "R-3", "share_of_atoms": 0.167, "formation_energy_eV_per_atom": -1.067, "structure_is_from": "the Materials Project"}], "energy_above_that_mixture_meV_per_atom": 173}, "structure": {"cell": {"a": 7.012, "b": 9.943, "c": 11.174, "alpha": 107.37, "beta": 99.19, "gamma": 94.09}, "sites": [["C", "2i", 0.0122, 0.2139, 0.3024], ["C", "2i", 0.0242, 0.0743, 0.3027], ["C", "2i", 0.0465, 0.1863, 0.811], ["C", "2i", 0.0709, 0.0474, 0.8081], ["C", "2i", 0.1018, 0.3255, 0.4074], ["C", "2i", 0.1329, 0.0549, 0.4114], ["C", "2i", 0.1251, 0.2983, 0.9187], ["C", "2i", 0.1864, 0.0283, 0.915], ["C", "2i", 0.2171, 0.1702, 0.5147], ["C", "2i", 0.264, 0.1438, 0.02], ["C", "2i", 0.2728, 0.4238, 0.6275], ["C", "2i", 0.2943, 0.3966, 0.1375], ["H", "2i", 0.0387, 0.7886, 0.2676], ["H", "2i", 0.0685, 0.7608, 0.7777], ["H", "2i", 0.1001, 0.4358, 0.4115], ["H", "2i", 0.11, 0.4081, 0.9265], ["H", "2i", 0.1544, 0.9506, 0.4189], ["H", "2i", 0.165, 0.4314, 0.1746], ["H", "2i", 0.1557, 0.4449, 0.6817], ["H", "2i", 0.2181, 0.9244, 0.9189], ["H", "2i", 0.2988, 0.1608, 0.6022], ["H", "2i", 0.3159, 0.5163, 0.6002], ["H", "2i", 0.3533, 0.136, 0.106], ["H", "2i", 0.3685, 0.4822, 0.1134], ["H", "2i", 0.3914, 0.3626, 0.2056], ["H", "2i", 0.3961, 0.3963, 0.6836], ["H", "2i", 0.3934, 0.7935, 0.2896], ["H", "2i", 0.4104, 0.786, 0.1512], ["H", "2i", 0.4223, 0.8222, 0.6404], ["H", "2i", 0.4953, 0.0265, 0.2691], ["O", "2i", 0.4698, 0.8356, 0.2409], ["O", "2i", 0.4894, 0.8737, 0.727], ["N", "2i", 0.2003, 0.3031, 0.5117], ["N", "2i", 0.2298, 0.2757, 0.021], ["Br", "2i", 0.2572, 0.6652, 0.9471], ["Br", "2i", 0.2658, 0.6928, 0.4272]], "relaxed_in": "r²SCAN+rVV10", "before_relaxation": {"source": "a measured one from the Crystallography Open Database", "space_group": "P-1", "cell": {"a": 7.149, "b": 10.002, "c": 11.546, "alpha": 107.88, "beta": 101.12, "gamma": 93.66}, "sites": [["C", "2i", 0.0104, 0.2149, 0.2996], ["C", "2i", 0.0186, 0.0763, 0.3002], ["C", "2i", 0.0601, 0.1849, 0.8122], ["C", "2i", 0.0779, 0.0465, 0.8101], ["C", "2i", 0.1039, 0.327, 0.4022], ["C", "2i", 0.1254, 0.0577, 0.4081], ["C", "2i", 0.1402, 0.297, 0.9179], ["C", "2i", 0.1871, 0.0277, 0.9171], ["C", "2i", 0.2138, 0.1732, 0.5086], ["C", "2i", 0.2661, 0.1435, 0.0204], ["C", "2i", 0.2896, 0.4276, 0.6174], ["C", "2i", 0.3106, 0.3974, 0.1354], ["H", "2i", 0.01, 0.794, 0.2581], ["H", "2i", 0.052, 0.763, 0.7659], ["H", "2i", 0.105, 0.419, 0.4057], ["H", "2i", 0.13, 0.39, 0.9251], ["H", "2i", 0.14, 0.971, 0.4138], ["H", "2i", 0.201, 0.429, 0.162], ["H", "2i", 0.206, 0.441, 0.671], ["H", "2i", 0.207, 0.94, 0.9216], ["H", "2i", 0.281, 0.1649, 0.5814], ["H", "2i", 0.309, 0.501, 0.594], ["H", "2i", 0.331, 0.134, 0.09], ["H", "2i", 0.374, 0.467, 0.114], ["H", "2i", 0.39, 0.371, 0.192], ["H", "2i", 0.398, 0.409, 0.659], ["H", "2i", 0.404, 0.799, 0.2765], ["H", "2i", 0.418, 0.8, 0.1801], ["H", "2i", 0.442, 0.835, 0.6601], ["H", "2i", 0.487, 0.0543, 0.278], ["O", "2i", 0.4644, 0.8302, 0.2457], ["O", "2i", 0.4973, 0.8735, 0.7225], ["N", "2i", 0.2025, 0.3055, 0.505], ["N", "2i", 0.2394, 0.2749, 0.0203], ["Br", "2i", 0.2457, 0.6681, 0.9506], ["Br", "2i", 0.249, 0.6973, 0.4265]]}}, "measured": ["The calculation began from the structure of COD 4519453 (Crystal Growth & Design, 2023, doi:10.1021/acs.cgd.3c00884)."], "notes_on_the_results": {"notes": ["DFT reaches this structure both by itself and after a learned potential has taken the relaxation's first steps. No distortion of lower symmetry was looked for, except any that an order of spins or orbitals brings, so the crystal may be unstable against one.", "The strongest bonds, judged by their lengths, form separate C₁₂H₁₄N₂ and H₂O groups and single Br atoms, and the shortest contact between those is H–O at 1.82 Å. That joins two of one kind of part, and not parts of different kinds. Between atoms other than H it is O–O at 2.79 Å.", "No moments survive from a start with parallel spins.", "The band gap is indirect, from Γ to the zone-boundary point k = (0.5, 0, −0.5). The least direct gap lies at Γ. Here k is in the reciprocal axes of the conventional cell.", "In our tests on crystals of molecules, so narrow a gap in r²SCAN+rVV10 was typically 25 to 40% narrower than HSE06's, which may itself be too narrow."]}, "run_times": {"relaxation_and_ground_state": ["The learned potential PET-MAD, first guess at the structure, which DFT may not use (72 atoms): 38 s on 4 vCPUs (Intel Xeon).", "r²SCAN+rVV10 single point, 2 runs (72 atoms, 12 k-points, spin-polarised): 9 to 14 s each on 16 vCPUs.", "r²SCAN+rVV10 relaxation, 4 runs (72 atoms): from 15 s (60 k-points, 2 steps) to 43 s (12 k-points, 13 steps) on 16 vCPUs, summing to 1.8 min.", "r²SCAN+rVV10 single point with band energies, 2 runs (72 atoms, 18 k-points): 15 s (bands at 81 k-points) and 17 s (bands at 22 k-points) on 16 vCPUs.", "Together these used 45 vCPU-minutes."]}}